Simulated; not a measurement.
{"formula": "Na3GeTe3", "space_group": "P2_1/c", "property": "surface energy and band edges", "of": {"face": "(1 0 0)", "termination": "Na, with Te at 1.16 Å beneath it as cut"}, "method": {"name": "r²SCAN+rVV10 on a slab", "program": "dft"}, "notes": ["The cut parts a slightly buckled plane of atoms, and a face that ends in the whole plane can have very different values.", "The cut breaks 14.1 Na–Te (3.15 to 3.46 Å) bonds per nm², for the two new faces together.", "The slab is bare and stoichiometric. A learned potential (PET-OMat) chose its cut and starting positions, from which r²SCAN+rVV10 relaxed it.", "The values leave out spin–orbit coupling.", "The remaining notes are on the crystal's structure and ground state.", "The gap in r²SCAN+rVV10 is typically 20 to 30% too narrow, by our tests."], "caution": "Some of these results are doubtful; see the notes after them.", "structure": {"cell": {"a": 8.829, "b": 12.828, "c": 8.876, "beta": 119.94}, "sites": [["Na", "4e", 0.0066, 0.1539, 0.0236], ["Na", "4e", 0.232, 0.0606, 0.528], ["Na", "4e", 0.4677, 0.7284, 0.2198], ["Ge", "4e", 0.3471, 0.0096, 0.9647], ["Te", "4e", 0.1586, 0.6244, 0.2282], ["Te", "4e", 0.2501, 0.1987, 0.8641], ["Te", "4e", 0.3413, 0.529, 0.7464]], "relaxed_in": "r²SCAN+rVV10", "starting_structure": "a calculated one from the Materials Project", "slab": {"atoms": 56, "thickness_A": 15.3, "surface_cell": {"a": 8.88, "b": 12.83, "gamma": 90.0}}}, "values": {"surface_energy_J_per_m2": null, "ionisation_energy_eV": null, "electron_affinity_eV": null}, "ground_state": {"method": "r²SCAN+rVV10", "program": "dft", "energy_above_hull_meV_per_atom": 11, "magnetic_order": "none"}, "notes_on_the_results": {"notes": ["More than 3.5 Å below the face, neighbouring atoms move 1.4 Å against each other as the slab relaxes, so it may no longer be a piece of this crystal. So its figures are unreliable, and none is given as a value.", "The remaining notes are on the crystal's structure and ground state.", "Learned potentials relaxed some other structures of this formula and put them higher, and DFT didn't calculate them, so one may still be lower."], "on_the_method": {"known_error": "None applies, since it gives no value."}}, "run_times": {"this_property": ["The learned potential PET-OMat, first guess at the structure, which DFT may not use (28 atoms): 12 s on 4 vCPUs (AMD EPYC).", "The learned potential PET-OMat, screening and relaxations of candidate slabs, 3 runs (at most 128 atoms): from 2.9 min (1 face) to 9.2 min (15 faces) on 16 vCPUs, summing to 16 min.", "r²SCAN+rVV10 relaxation in a fixed cell, 8 runs (4 k-points, cell with vacuum): from 19 s (28 atoms, 5 steps) to 1.8 min (56 atoms, 9 steps) on 16 vCPUs (AMD EPYC), summing to 7.1 min.", "r²SCAN+rVV10 relaxation in a fixed cell (56 atoms, 4 k-points, cell with vacuum, 5 steps): 5 s on one H100 GPU.", "r²SCAN+rVV10 single point, 9 runs (cell with vacuum): from 15 s (56 atoms, 2 k-points) to 78 s (56 atoms, 6 k-points) on 16 vCPUs, summing to 5.6 min.", "r²SCAN+rVV10 single point, 6 runs: from 19 s (28 atoms, 18 k-points) to 1.9 min (56 atoms, 6 k-points, cell with vacuum) on 4 vCPUs, summing to 5.5 min.", "r²SCAN+rVV10 single point (56 atoms, 6 k-points, cell with vacuum): 4 s on one H100 GPU.", "r²SCAN+rVV10 single point with band energies, 6 runs: from 11 s (28 atoms, 12 k-points, bands at 1 k-point) to 2.4 min (84 atoms, 6 k-points, bands at 17 k-points, cell with vacuum) on 16 vCPUs (AMD EPYC), summing to 8.7 min.", "HSE06 single point with band energies (28 atoms, 10 k-points, bands at 5 k-points): 29 s on 32 vCPUs (AMD EPYC).", "HSE06 single point, 4 runs (cell with vacuum): from 48 s (28 atoms, 4 k-points) to 1.7 min (56 atoms, 2 k-points) on 16 vCPUs, summing to 5.0 min.", "Together these used 12 vCPU-hours and 9 s of an H100.", "These runs were for 5 cuts of its faces together."]}}